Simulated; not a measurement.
{"formula": "SrZnSbF", "space_group": "P4/nmm", "property": "Seebeck coefficient against doping and temperature", "of": {"carriers": "holes"}, "method": {"name": "Boltzmann equation at a constant relaxation time, on r²SCAN's bands with spin–orbit coupling", "program": "The DFT code and BoltzTraP2 26.3.1", "known_error": "In our tests on six undoped semimetals at 300 K, it had the wrong sign in four, and missed the measured coefficients by 9 to 177 μV/K. In later tests with the DFT code on ScAs and WSi₂, whose bands overlap by over 1 eV, it had the right signs, and missed their small coefficients by up to 7 μV/K. In our tests on 18 doped crystals with gaps under 1 eV in r²SCAN, it missed 76 measured coefficients by 24 μV/K in the median, and nine in ten by under 100. Our checks add no k-points between the lines that a note describes, so a value can occasionally be off by several times what they show, above all where many bands cross near an edge, as in a supercell."}, "notes": ["The undoped values hang on the gap, and the coefficient above all on the assumption that electrons and holes have the same relaxation time.", "Each mass is that of one parabolic band with as many holes and the same conductivity or Seebeck coefficient. Those are of the holes alone, and count the undoped crystal's own among them.", "While one sign of carrier conducts, the coefficient depends on how the relaxation time changes with energy, and not on its length. The second set of values has scattering in proportion to the density of states, which in doped crystals missed measurements by more, nearly always falling short, and sometimes had the wrong sign.", "Doping only moves the Fermi level in the static crystal's bands, which is crude at 10²¹ per cm³. Phonon drag and polarons are left out, and whether the crystal can be so doped or so heated isn't calculated.", "The remaining notes are on the crystal's structure and ground state.", "With spin–orbit coupling a gap in r²SCAN is usually too narrow, so it needn't be nearer the real one than the gap without."], "caution": "Some of these results are doubtful; see the notes after them.", "structure": {"origin_choice": 2, "cell": {"a": 4.296, "c": 9.467}, "sites": [["Sr", "2c", 0.25, 0.25, 0.3619], ["Zn", "2a", 0.75, 0.25, 0], ["Sb", "2c", 0.25, 0.25, 0.8227], ["F", "2b", 0.75, 0.25, 0.5]], "relaxed_in": "r²SCAN", "starting_structure": "a calculated one from the Materials Project"}, "values": {"net_doping_per_cm3": [1e+18, 1e+19, 1e+20, 1e+21], "seebeck_coefficient_microvolt_per_K": {"300 K": [-41, 3, 92, 42], "600 K": [-31, -14, 118, 79], "900 K": [-16, -5, 91, 105]}, "seebeck_coefficient_with_scattering_by_density_of_states_microvolt_per_K": {"300 K": [-106, -88, 26, 38], "600 K": [-113, -112, -56, 62], "900 K": [-106, -107, -97, 71]}, "seebeck_coefficient_by_axis_microvolt_per_K": {"a": {"300 K": [-41, 3, 92, 42], "600 K": [-31, -14, 119, 79], "900 K": [-16, -5, 91, 105]}, "c": {"300 K": [-111, -132, -48, null], "600 K": [-84, -90, -91, null], "900 K": [-61, -62, -52, null]}}, "conductivity_over_relaxation_time_1e18_per_ohm_m_s": {"300 K": [2.5, 2.4, 5.8, 50], "600 K": [5.7, 5.5, 7.0, 50], "900 K": [9.4, 9.3, 9.9, 49]}, "conductivity_over_relaxation_time_by_axis_1e18_per_ohm_m_s": {"a": {"300 K": [3.7, 3.6, 8.7, 75], "600 K": [8.5, 8.3, 10, 75], "900 K": [14, 14, 15, 74]}, "c": {"300 K": [0.031, 0.024, 0.0056, null], "600 K": [0.039, 0.036, 0.019, null], "900 K": [0.045, 0.044, 0.033, null]}}, "undoped_seebeck_coefficient_microvolt_per_K": {"300 K": -45, "600 K": -33, "900 K": -17}, "undoped_seebeck_coefficient_with_scattering_by_density_of_states_microvolt_per_K": {"300 K": -107, "600 K": -113, "900 K": -106}, "undoped_seebeck_coefficient_by_axis_microvolt_per_K": {"a": {"300 K": -45, "600 K": -33, "900 K": -17}, "c": {"300 K": -109, "600 K": -83, "900 K": -60}}, "undoped_conductivity_over_relaxation_time_1e18_per_ohm_m_s": {"300 K": 2.5, "600 K": 5.7, "900 K": 9.4}, "undoped_conductivity_over_relaxation_time_by_axis_1e18_per_ohm_m_s": {"a": {"300 K": 3.8, "600 K": 8.6, "900 K": 14}, "c": {"300 K": 0.031, "600 K": 0.039, "900 K": 0.045}}, "undoped_carriers_of_each_sign_per_cm3": {"300 K": 1.2e+19, "600 K": 3e+19, "900 K": 5.3e+19}, "fermi_level_below_the_valence_band_top_eV": {"300 K": [-0.02, -0.01, 0.07, 0.29], "600 K": [-0.04, -0.03, 0.04, 0.29], "900 K": [-0.07, -0.06, 0.01, 0.28]}, "conductivity_mass_in_electron_masses": {"300 K": [0.42, 0.42, 0.49, 0.56], "600 K": [0.5, 0.5, 0.52, 0.57], "900 K": [0.53, 0.53, 0.54, 0.57]}, "seebeck_mass_in_electron_masses": {"300 K": [0.77, 0.76, 0.77, 1.4], "600 K": [0.96, 0.96, 1.1, 1.4], "900 K": [1.2, 1.2, 1.2, 1.3]}, "highest_power_factor_over_relaxation_time_1e10_W_per_m_K2_s": {"300 K": 13, "600 K": 35, "900 K": 56}, "doping_at_that_power_factor_per_cm3": {"300 K": 5e+20, "600 K": 6e+20, "900 K": 8e+20}, "seebeck_coefficient_at_that_power_factor_microvolt_per_K": {"300 K": 72, "600 K": 107, "900 K": 119}, "gap_of_these_bands_eV": 0.01}, "ground_state": {"method": "r²SCAN", "program": "dft", "energy_above_hull_meV_per_atom": 0, "magnetic_order": "none"}, "notes_on_the_results": {"notes": ["The undoped crystal's own electrons and holes change the coefficient by 10 μV/K or more up to 10¹⁹ per cm³ at 300 K, up to 10²⁰ at 600 K and up to 10²⁰ at 900 K, and the second set's often at heavier doping and lower temperature too. Those values, of which some even have their sign reversed, hang on the gap, and on giving electrons and holes the same relaxation time. r²SCAN usually makes a gap too narrow. HSE06 gives these bands a gap of 0.35 eV.", "The bands have next to no gap or overlap, against a gap of 0.17 eV without spin–orbit coupling. A narrow gap or an overlap can change much with the method, and these results with it.", "Within 0.3 eV of their top, the valence bands have maxima at Z (one valley). Valleys with a barrier of under 15 meV between them count as one. Where two bands cross, the interpolation can make the crossing look like a valley.", "The sums count the calculated bands' states within 1.2 eV of the band edges, with BoltzTraP2's limit on the Fermi function's argument (fd._FD_XMAX) set to 60. For the second set, our script finds the mean squared velocity at each energy in bins of 0.005 meV, on up to eight randomly shifted k-meshes.", "BoltzTraP2 interpolated the bands from 368 k-points that symmetry leaves distinct, and misses further points near the edges by about 1 meV. The crystal's lattice planes lie up to 9.5 Å apart, so each k-point near a band edge was put on a line of 12 across the zone, at right angles to those planes. As a check, the sums were repeated with lines of half as many, and with a Fourier series that is smoother from one line to the next, and on a coarser mesh of the interpolated bands, each time with other random shifts. That changes the given tables of Seebeck coefficients and conductivities by 5% or less, with a coefficient's size taken as at least 86 μV/K and at most 500. Any that it changes by over 5%, or doesn't give, is null, as is an axis's coefficient wherever its conductivity is. So is any mass or power factor that rests on one, or itself changes by over 10%, or whose best doping isn't settled.", "The values without an axis are for grains of all orientations side by side. It can conduct under 5% as well along c as it does at best, so the coefficient there is of little use, and a few carriers of the other sign can set it.", "The highest power factor is sought among the dopings of 10¹⁷ to 10²¹ per cm³ that give the coefficient the carriers' own sign, and leave the Fermi level within 0.5 eV of the gap. At 300 K its coefficient is under 100 μV/K in size, so the carriers' own conduction of heat would leave a poor thermoelectric.", "The remaining notes are on the crystal's structure and ground state.", "In r²SCAN, a gap as narrow as this crystal's is often half the real one, or less."]}, "run_times": {"this_property": ["r²SCAN+SOC single point with band energies, 4 runs (8 atoms, 100 k-points): from 9 s (bands at 32 k-points) to 22 s (bands at 92 k-points) on 16 vCPUs (AMD EPYC), summing to 63 s.", "r²SCAN+SOC single point with band energies (8 atoms, 100 k-points, bands at 106 k-points): 2.0 min on 4 vCPUs (Intel Xeon).", "BoltzTraP2, band interpolation and Boltzmann transport, 4 runs (8 atoms, 3 bands): from 9 s to 26 s (both of those: 368 irreducible k-points) on 4 vCPUs (AMD EPYC), summing to 66 s.", "BoltzTraP2, band interpolation and search for valleys (8 atoms, 3 bands, 268 irreducible k-points): 6 s on 4 vCPUs (AMD EPYC).", "Together these used 29 vCPU-minutes."]}}